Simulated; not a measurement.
{"formula": "C13H9BrO", "space_group": "P-1", "property": "spin–orbit splittings at the band edges", "method": {"name": "r²SCAN with spin–orbit coupling", "program": "dft", "known_error": "In our tests on 11 semiconductors with no atom heavier than tellurium, r²SCAN's split-off energies were typically 5% under the measured ones (in Carrier and Wei, arXiv:cond-mat/0403409), while its gaps are usually too narrow, and its spin splittings have had only one test against measurement (Sakano et al., arXiv:1205.3005)."}, "notes": ["The bands, and so the gap, were made self-consistent with spin–orbit coupling, with no atom moved.", "The crystal has an inversion, which with time reversal keeps every level twofold, so no band's spins are split.", "Coordinates of k are in the reciprocal axes of the conventional cell.", "The remaining notes are on the crystal's structure and ground state.", "In a crystal of molecules, the gap in r²SCAN+rVV10 was typically 35 to 45% narrower than by G₀W₀ in our tests."], "values": {"r²SCAN_gap_without_the_coupling_eV": 3.1, "r²SCAN_gap_with_the_coupling_eV": 3.1, "valence_top_at": "Γ", "conduction_bottom_at": "near k = (0.04, −0.25, 0.42)", "valence_spin_splitting_meV": 0, "valence_spin_splitting_coefficient_α_eV_Å": 0, "conduction_spin_splitting_meV": 0, "conduction_spin_splitting_coefficient_α_eV_Å": 0}, "structure": {"cell": {"a": 6.045, "b": 7.082, "c": 11.947, "alpha": 97.8, "beta": 97.81, "gamma": 91.15}, "sites": [["C", "2i", 0.0082, 0.1398, 0.1813], ["C", "2i", 0.0246, 0.2657, 0.4975], ["C", "2i", 0.0479, 0.8433, 0.7093], ["C", "2i", 0.1026, 0.2438, 0.3837], ["C", "2i", 0.1099, 0.3382, 0.7078], ["C", "2i", 0.1836, 0.2689, 0.6043], ["C", "2i", 0.2126, 0.2152, 0.1627], ["C", "2i", 0.2448, 0.3337, 0.8106], ["C", "2i", 0.3094, 0.3157, 0.3648], ["C", "2i", 0.3628, 0.3028, 0.2546], ["C", "2i", 0.3952, 0.1929, 0.606], ["C", "2i", 0.4555, 0.2585, 0.8092], ["C", "2i", 0.4675, 0.8137, 0.2916], ["H", "2i", 0.0547, 0.6036, 0.2936], ["H", "2i", 0.1066, 0.9341, 0.8894], ["H", "2i", 0.208, 0.8979, 0.6938], ["H", "2i", 0.1884, 0.3889, 0.8905], ["H", "2i", 0.2568, 0.2036, 0.0772], ["H", "2i", 0.304, 0.8734, 0.291], ["H", "2i", 0.4274, 0.3858, 0.435], ["H", "2i", 0.4552, 0.1373, 0.5275], ["H", "2i", 0.5225, 0.3609, 0.2408], ["O", "2i", 0.1761, 0.7219, 0.497], ["Br", "2i", 0.3535, 0.7395, 0.0506]], "relaxed_in": "r²SCAN+rVV10", "starting_structure": "a measured one from the Crystallography Open Database"}, "ground_state": {"method": "r²SCAN+rVV10", "program": "dft", "energy_above_hull_meV_per_atom": 209, "magnetic_order": "none"}, "notes_on_the_results": {"notes": ["Without the coupling, neither edge is a threefold level that lies clear of the other bands, so no split-off energy is given."]}, "run_times": {"this_property": ["r²SCAN single point, 2 runs (48 atoms): 7 s (24 k-points) and 12 s (90 k-points) on 16 vCPUs (AMD EPYC).", "r²SCAN single point with band energies, 2 runs (48 atoms, 24 k-points): 11 s (bands at 31 k-points) and 17 s (bands at 104 k-points) on 16 vCPUs (AMD EPYC).", "r²SCAN+SOC single point with band energies (48 atoms, 24 k-points, with a search for the band edges over many further k-points): 24 s on 16 vCPUs (AMD EPYC).", "Together these used 19 vCPU-minutes."]}}